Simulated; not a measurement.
{"formula": "Ba3CdSi2O8", "space_group": "P-3m1", "property": "relaxed structure and formation energy", "method": {"name": "r²SCAN", "program": "dft", "known_error": "On oxides and halides in our tests, it missed measured formation enthalpies by 0.07 eV per atom and volumes by 1% on average. Its competing phases and elements may have used any of our builds. Put on one zero, their energies agreed within 0.13 meV per atom in nine of ten, but about one magnetic run in fifty ended in another state."}, "notes": ["A learned potential took the relaxation's first steps, and DFT finished it. No distortion of lower symmetry was looked for, except any that an order of spins or orbitals brings, so the crystal may be unstable against one.", "The hull is built from a list of measured and predicted phases of these elements, in the same method. Most of those were relaxed by a learned potential and then loosely by DFT, which in a few left the potential's cell as it was.", "A label such as Ba1 counts that element's sites, in the structure's order.", "The formation energy is relative to bcc Ba, hcp Cd, diamond Si and O₂ molecules.", "Our list of phases has no other structure of this formula, so none was compared.", "The relaxed crystal is itself among the listed phases, one from the Materials Project.", "The gap in r²SCAN is typically 20 to 30% too narrow, by our tests."], "structure": {"cell": {"a": 5.74, "c": 7.381}, "sites": [["Ba", "1a", 0, 0, 0], ["Ba", "2d", "1/3", "2/3", 0.3304], ["Cd", "1b", 0, 0, 0.5], ["Si", "2d", "1/3", "2/3", 0.7777], ["O", "2d", "1/3", "2/3", 0.9947], ["O", "6i", 0.1795, 0.8205, 0.6943]], "relaxed_in": "r²SCAN", "before_relaxation": {"source": "a calculated one from the Materials Project", "space_group": "P-3m1", "cell": {"a": 5.813, "c": 7.466}, "sites": [["Ba", "1a", 0, 0, 0], ["Ba", "2d", "1/3", "2/3", 0.3271], ["Cd", "1b", 0, 0, 0.5], ["Si", "2d", "1/3", "2/3", 0.7765], ["O", "2d", "1/3", "2/3", 0.9929], ["O", "6i", 0.1796, 0.8204, 0.6943]]}}, "values": {"formation_energy_eV_per_atom": -2.968, "energy_above_hull_meV_per_atom": 7, "cohesive_energy_eV_per_atom": 5.77, "band_gap_eV": 4.58, "gap_is_direct": false, "least_direct_gap_eV": 4.71, "density_g_per_cm3": 5.59, "volume_Å3_per_atom": 15.04, "magnetic_order": "none", "dimensions_of_bonding": 3, "is_polar": false, "nearest_neighbours_Å": {"Si–O": 1.6, "Cd–O": 2.29, "Ba–O": 2.48}, "neighbours": {"Ba1": "12 O (6 at 2.88 and 6 at 3.31 Å)", "Ba2": "10 O (1 at 2.48, 6 at 2.88 and 3 at 3.09 Å)", "Cd": "6 O at 2.29 Å [CdO₆ octahedron, angles 85 to 95°]", "Si": "4 O (1 at 1.60 and 3 at 1.65 Å) [SiO₄ tetrahedron]", "O1": "1 Si at 1.60 Å and 4 Ba (1 at 2.48 and 3 at 3.31 Å)", "O2": "1 Si at 1.65 Å, 1 Cd at 2.29 Å (Si–O–Cd 163°) and 4 Ba (3 at 2.88 and 1 at 3.09 Å)"}, "shortest_distances_of_other_pairs_Å": {"Ba–Si": 3.3, "Ba–Cd": 3.54, "Cd–Si": 3.9}, "lowest_mixture_of_other_formulas": [{"formula": "Ba2SiO4", "space_group": "Pnma", "share_of_atoms": 0.5, "formation_energy_eV_per_atom": -3.263, "structure_is_from": "the Materials Project"}, {"formula": "Ba2CdSi2O7", "space_group": "P-42_1m", "share_of_atoms": 0.429, "formation_energy_eV_per_atom": -2.924, "structure_is_by_analogy": true}, {"formula": "CdO", "space_group": "Fm-3m", "share_of_atoms": 0.071, "formation_energy_eV_per_atom": -1.257, "structure_is_from": "the Materials Project"}], "energy_above_that_mixture_meV_per_atom": 7}, "notes_on_the_results": {"notes": ["Through its 12 O, Ba1 shares faces with 6 Ba and 2 Cd, edges with 6 Ba and 6 Si, and corners with 6 Ba. Through its 10 O, Ba2 shares faces with 6 Ba, 3 Cd and 1 Si, edges with 3 Si, and corners with 9 Ba and 1 Si. Through its 6 O, Cd shares faces with 8 Ba, and corners with 6 Si. Through its 4 O, Si shares a face with 1 Ba, edges with 6 Ba, and corners with 1 Ba and 3 Cd.", "No moments survive from a start with parallel spins.", "The band gap is indirect, from K to Γ. The least direct gap lies at Γ."]}, "run_times": {"relaxation_and_ground_state": ["The learned potential PET-MAD, first guess at the structure, which DFT may not use (14 atoms): 22 s on 4 vCPUs (Intel Xeon).", "r²SCAN single point, 2 runs (14 atoms): 7 s (48 k-points, spin-polarised) and 10 s (240 k-points) on 4 vCPUs (AMD EPYC 9R45).", "r²SCAN relaxation (14 atoms, 48 k-points, 5 steps): 7 s on 4 vCPUs (AMD EPYC 9R45).", "r²SCAN single point with band energies, 2 runs (14 atoms, 48 k-points): 7 s (bands at 19 k-points) and 9 s (bands at 39 k-points) on 4 vCPUs (Intel Xeon 6975P-C).", "Together these used 4.1 vCPU-minutes."]}}